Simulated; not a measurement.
{"formula": "NiIr5", "space_group": "Cm", "property": "Mössbauer parameters", "of": {"nucleus": "193Ir"}, "method": {"name": "r²SCAN", "program": "dft", "known_error": "These runs use the DFT code's usual PAW data, as the ground state did."}, "notes": ["The hyperfine field rests on the calculated magnetic order, leaves out its orbital and dipolar parts, which can be as large, and isn't given as a value. It has hardly been tested at this nucleus, and may be several times off.", "Spin–orbit coupling is left out, which can move the gradients at and beside Ir. In our tests it moved some heavy elements' by next to nothing, and Bi's in Bi₂Se₃ by over half.", "The gradients are those of the magnetic state, whose order, uneven filling of the orbitals or slight distortion can give a site a gradient or an asymmetry that the structure's symmetry forbids.", "Where the asymmetry is near 1, the signs and Vzz's axis say little.", "The remaining notes are on the crystal's structure and ground state.", "r²SCAN can give a metal moments that are too large, or that the real one lacks, and can choose the wrong order."], "caution": "Some of these results are doubtful; see the notes after them.", "values": {"sites": {"Ir1": {"isomer_shift_mm_per_s": 0.19, "quadrupole_splitting_mm_per_s": 0.38, "Vzz_1e21_V_per_m2": 2.41, "asymmetry": 0.27, "Vzz_axis": "at 49° to its shortest bond (to Ni)", "contact_hyperfine_field_T": null}, "Ir2": {"isomer_shift_mm_per_s": 0.11, "quadrupole_splitting_mm_per_s": 0.5, "Vzz_1e21_V_per_m2": 3.21, "asymmetry": 0.31, "Vzz_axis": "at 38° to its shortest bond (to Ni)", "contact_hyperfine_field_T": null}, "Ir3": {"isomer_shift_mm_per_s": 0.15, "quadrupole_splitting_mm_per_s": 0.65, "Vzz_1e21_V_per_m2": 4.2, "asymmetry": 0.18, "Vzz_axis": "at 50° to its shortest bond (to Ir)", "contact_hyperfine_field_T": null}, "Ir4": {"isomer_shift_mm_per_s": 0.14, "quadrupole_splitting_mm_per_s": 0.42, "Vzz_1e21_V_per_m2": 2.69, "asymmetry": 0.23, "Vzz_axis": "at 64° to its shortest bond (to Ir)", "contact_hyperfine_field_T": null}, "Ir5": {"isomer_shift_mm_per_s": 0.23, "quadrupole_splitting_mm_per_s": -0.59, "Vzz_1e21_V_per_m2": -3.35, "asymmetry": 0.97, "Vzz_axis": "at 51° to its shortest bond (to Ir)", "contact_hyperfine_field_T": null}}, "mean_isomer_shift_mm_per_s": 0.16}, "structure": {"cell": {"a": 9.843, "b": 2.717, "c": 6.384, "beta": 104.71}, "sites": [["Ni", "2a", 0, 0, 0], ["Ir", "2a", 0.0562, 0, 0.6151], ["Ir", "2a", 0.3341, 0, 0.6731], ["Ir", "2a", 0.3872, 0, 0.275], ["Ir", "2a", 0.6642, 0, 0.3301], ["Ir", "2a", 0.7209, 0, 0.9467]], "relaxed_in": "r²SCAN", "starting_structure": "a calculated one from the Alexandria database"}, "ground_state": {"method": "r²SCAN", "program": "dft", "energy_above_hull_meV_per_atom": 78, "magnetic_order": "antiferromagnetic"}, "notes_on_the_results": {"notes": ["The parameters are for atoms at rest. Velocities are for the γ ray of 73 keV. The splitting has the sign of eQVzz, for the ground level's tabulated quadrupole moment Q of +751 mb (Stone, IAEA, INDC(NDS)-0833, 2021). A site's number counts its element's sites in the structure's order.", "At Ir1, a coarser mesh of k-points changes the quadrupole splitting by 0.03 mm/s.", "At Ir1 the calculation gives a contact hyperfine field of size 1.5 T.", "At Ir2 the calculation gives a contact hyperfine field of size 6.6 T.", "At Ir3, a coarser mesh of k-points changes the quadrupole splitting by 0.04 mm/s.", "At Ir3 the calculation gives a contact hyperfine field of size 7.4 T.", "At Ir4 the calculation gives a contact hyperfine field of size 2.1 T.", "At Ir5, a coarser mesh of k-points changes the quadrupole splitting by 0.04 mm/s.", "At Ir5 the calculation gives a contact hyperfine field of size 9.2 T.", "By Löwdin's projections in the DFT code, Ir2's d orbitals hold 7.87 electrons, and dxy + dx²−y² − (dxz + dyz)/2 − dz² is −0.09, with z along the axis of Vzz; Ir3's d orbitals hold 7.88 electrons, and dxy + dx²−y² − (dxz + dyz)/2 − dz² is −0.04, with z along the axis of Vzz; Ir5's d orbitals hold 7.88 electrons, and dxy + dx²−y² − (dxz + dyz)/2 − dz² is +0.03, with z along the axis of Vzz. These counts move charge from anions to cations, so they compare only between sites with like neighbours, and to about 0.03 electron. A positive imbalance makes Vzz more positive, but uneven p orbitals, which aren't counted, often outweigh it.", "The isomer shift is against Ir metal, from the density at the nucleus by a straight line that is fitted to the measured shifts of 7 sites. So few sites make the known error itself unsure, and five of them are complex ions, which we calculated in salts of our own choice.", "The remaining notes are on the crystal's structure and ground state.", "Another structure of this formula, one from Alexandria in space group Pmmn, lies 40 meV per atom below the crystal."]}, "run_times": {"this_property": ["r²SCAN single point with electric field gradients (12 atoms, 1,152 k-points, spin-polarised): 5.5 min on 16 vCPUs (Intel Xeon).", "r²SCAN single point with electric field gradients on a coarser k-mesh as a check (12 atoms, 540 k-points, spin-polarised): 90 s on 16 vCPUs (Intel Xeon).", "r²SCAN single point (12 atoms, 576 k-points, spin-polarised): 1.8 min on 16 vCPUs (AMD EPYC).", "Together these used 2.4 vCPU-hours."]}}